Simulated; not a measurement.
{"formula": "InSnSbS", "space_group": "R3m", "property": "relaxed structure and formation energy", "method": {"name": "r²SCAN+rVV10", "program": "dft"}, "notes": ["A learned potential took the relaxation's first steps, and DFT finished it. No distortion of lower symmetry was looked for, except any that an order of spins or orbitals brings, so the crystal may be unstable against one.", "The values with spin–orbit coupling rest on a further run, with no atom moved. All the others leave it out.", "The hull is built from a list of measured and predicted phases of these elements, in the same method. Most of those were relaxed by a learned potential and then loosely by DFT, which in a few left the potential's cell as it was.", "Our list of phases has no other structure of this formula, so none was compared."], "caution": "Some of these results are doubtful; see the notes after them.", "structure": {"cell": {"a": 4.775, "c": 18.32}, "sites": [["In", "3a", 0, 0, 0], ["Sn", "3a", 0, 0, 0.4673], ["Sb", "3a", 0, 0, 0.6257], ["S", "3a", 0, 0, 0.1397]], "relaxed_in": "r²SCAN+rVV10", "before_relaxation": {"source": "a calculated one from the Alexandria database", "space_group": "R3m", "cell": {"a": 4.831, "c": 18.813}, "sites": [["In", "3a", 0, 0, 0], ["Sn", "3a", 0, 0, 0.4675], ["Sb", "3a", 0, 0, 0.6247], ["S", "3a", 0, 0, 0.1375]]}}, "values": {"formation_energy_eV_per_atom": -0.256, "energy_above_hull_meV_per_atom": 116, "cohesive_energy_eV_per_atom": 3.25, "band_gap_eV": 0.0, "states_at_fermi_level_per_eV_per_atom": 0.007, "unenhanced_sommerfeld_coefficient_mJ_per_K2_per_mol_of_atoms": 0.017, "density_g_per_cm3": 5.33, "volume_Å3_per_atom": 30.14, "magnetic_order": "none", "formation_energy_with_spin_orbit_eV_per_atom": -0.252, "band_gap_with_spin_orbit_eV": 0.0, "states_at_fermi_level_with_spin_orbit_per_eV_per_atom": 0.005, "dimensions_of_bonding": 3, "is_polar": true, "nearest_neighbours_Å": {"In–S": 2.56, "Sn–S": 2.76, "In–Sb": 2.86}, "neighbours": {"In": "1 S at 2.56 Å and 3 Sb at 2.86 Å [InSSb₃ tetrahedron, angles 105 to 113°]", "Sn": "3 S at 2.76 Å and 1 Sb at 2.90 Å [SnS₃Sb, with angles of 88 and 120°]", "Sb": "3 In at 2.86 Å and 1 Sn at 2.90 Å", "S": "1 In at 2.56 Å and 3 Sn at 2.76 Å"}, "shortest_distances_of_other_pairs_Å": {"In–Sn": 3.69}, "lowest_mixture_of_other_formulas": [{"formula": "In4SnS4", "space_group": "Pa-3", "share_of_atoms": 0.45, "formation_energy_eV_per_atom": -0.651, "structure_is_from": "the Materials Project"}, {"formula": "SnSb", "space_group": "C2/m", "share_of_atoms": 0.4, "formation_energy_eV_per_atom": -0.014, "structure_is_by_analogy": true}, {"formula": "InSbS", "space_group": "Pnma", "share_of_atoms": 0.15, "formation_energy_eV_per_atom": -0.489, "structure_is_from": "our own calculations"}], "energy_above_that_mixture_meV_per_atom": 116}, "notes_on_the_results": {"notes": ["The states at the Fermi level are averaged over about 0.1 eV. The mesh of k-points doesn't resolve so few, so they and the Sommerfeld coefficient are only rough.", "Through its 3 S, Sn shares corners with 6 Sn (Sn–S–Sn 120°). That count leaves out In and Sb.", "The formation energy is relative to fcc In, grey Sn, rhombohedral Sb and orthorhombic S₈.", "No moments survive from a start with parallel spins.", "Any gap is under 0.05 eV, as the valence and conduction bands touch or nearly do. They are at most 0.03 eV apart.", "With spin–orbit coupling any gap is at most 0.02 eV.", "Its bands, in r²SCAN+rVV10, touch or overlap only slightly, and that functional can close a real gap."], "on_the_method": {"known_error": "On compounds with a large volume per atom in our tests, it missed measured formation enthalpies by 0.06 eV per atom and volumes by 1.7% on average. Its competing phases and elements may have used any of our builds. Put on one zero, their energies agreed within 0.13 meV per atom in nine of ten, but about one magnetic run in fifty ended in another state."}}, "run_times": {"relaxation_and_ground_state": ["The learned potential PET-MAD, first guess at the structure, which DFT may not use (4 atoms): 14 s on 4 vCPUs (AMD EPYC).", "r²SCAN+rVV10 single point, 4 runs (4 atoms): from 7 s (108 k-points, light settings) to 14 s (320 k-points) on 4 vCPUs (Intel Xeon), summing to 43 s.", "r²SCAN+rVV10 relaxation (4 atoms, 320 k-points, 7 steps): 22 s on 4 vCPUs (Intel Xeon).", "r²SCAN+rVV10 single point with band energies, 3 runs (4 atoms, 196 k-points): from 9 s (bands at 11 k-points) to 35 s (bands at 152 k-points) on 4 vCPUs (Intel Xeon), summing to 55 s.", "r²SCAN+rVV10 single point with band energies (4 atoms, 196 k-points, bands at 656 k-points): 10 s on 16 vCPUs (AMD EPYC).", "r²SCAN+rVV10 single point with density of states (4 atoms, 1,372 k-points): 13 s on 16 vCPUs (Intel Xeon).", "r²SCAN+rVV10+SOC single point with density of states (4 atoms, 1,372 k-points): 63 s on 16 vCPUs (Intel Xeon).", "r²SCAN+rVV10+SOC single point with band energies (4 atoms, 1,372 k-points, bands at 9 k-points): 24 s on 16 vCPUs (Intel Xeon).", "Together these used 38 vCPU-minutes."]}}